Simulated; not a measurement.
{"formula": "LiCaAl3N4", "space_group": "I4_1/a", "property": "effective masses", "method": {"name": "r²SCAN without spin–orbit coupling or phonons, as the bare bands' conductivity masses, averaged over each edge's carriers at 300 K", "program": "The DFT code and BoltzTraP2 26.3.1", "known_error": "In our tests against HSE06 with spin–orbit coupling, r²SCAN's mean masses were 8% off for the electrons of 12 semiconductors and 13% off for the holes of nine, which were mostly too light."}, "notes": ["A carrier's mass is the harmonic mean over directions.", "The distance to the next band is the least at one k-point, among the states within 0.1 eV of the edge.", "Coordinates of k are in the reciprocal axes of the conventional cell.", "The remaining notes are on the crystal's structure and ground state.", "The gap in r²SCAN is typically 20 to 30% too narrow, by our tests."], "structure": {"origin_choice": 2, "cell": {"a": 11.144, "c": 12.831}, "sites": [["Li", "16f", 0.0154, 0.1042, 0.3158], ["Ca", "16f", 0.2327, 0.4941, 0.8157], ["Al", "16f", 0.0209, 0.0899, 0.0592], ["Al", "16f", 0.0223, 0.0854, 0.5662], ["Al", "16f", 0.0334, 0.0796, 0.8086], ["N", "16f", 0.0603, 0.4202, 0.9314], ["N", "16f", 0.0654, 0.4072, 0.6908], ["N", "16f", 0.0789, 0.4134, 0.1779], ["N", "16f", 0.0841, 0.4255, 0.4506]], "relaxed_in": "r²SCAN", "starting_structure": "a measured one from the Crystallography Open Database"}, "values": {"electron_mass_mₑ": 0.73, "electron_masses_by_direction_mₑ": {"in the ab plane": 0.71, "along c": 0.76}, "electron_density_of_states_mass_mₑ": 0.69, "effective_density_of_conduction_states_at_300_K_per_cm3": 1.4e+19, "conduction_bottom_at": "Γ", "distance_to_the_next_conduction_band_eV": 0.05, "hole_mass_mₑ": 1.6, "hole_masses_by_direction_mₑ": {"in the ab plane": 1.6, "along c": 1.6}, "hole_density_of_states_mass_mₑ": 2.3, "effective_density_of_valence_states_at_300_K_per_cm3": 8.8e+19, "valence_top_at": "near k = (0, 0, 0.83)", "distance_to_the_next_valence_band_eV": 0.0}, "ground_state": {"method": "r²SCAN", "program": "dft", "energy_above_hull_meV_per_atom": 11, "magnetic_order": "none"}, "run_times": {"this_property": ["r²SCAN single point with band energies, 6 runs (72 atoms, 16 k-points): from 15 s (bands at 14 k-points) to 2.4 min (bands at 260 k-points) on 16 vCPUs (AMD EPYC), summing to 8.6 min.", "BoltzTraP2, band interpolation and Boltzmann transport (72 atoms, 11 bands, 370 irreducible k-points): 5 s on 4 vCPUs (AMD EPYC).", "Together these used 2.3 vCPU-hours."]}}